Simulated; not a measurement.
{"material": "amorphous C₉₅Si₅ at 3.450 g/cm³", "nominal_atomic_percent": {"C": 95.0, "Si": 5.0}, "how_its_cells_were_made": "Learned potentials (NEPs) cooled 6 melts of about 100 atoms (starting temperature 6000 to 6200 K) at 13 to 210 K/ps, at the stated density. Of several coolings of each, the amorphous one of lowest energy was annealed by the learned potential PET-MAD. The amorphous ones were 6 from NEP89. VASP, in r²SCAN+rVV10 without spin, then relaxed each glass's atoms at 0 K. Springs hindered gas molecules from forming while it was hot. The density is an input. So fast a quench leaves far more dangling bonds than a real film has, and the composition may really crystallise or unmix.", "cell": "Number 5 of 6. One cell's values scatter about the glass's.", "atoms_in_the_cell": {"C": 95, "Si": 5}, "structure": {"method": "A learned potential's quench, last relaxed in r²SCAN+rVV10 by our DFT code.", "cubic_cell_side_angstrom": 8.512, "positions_angstrom": {"C": [[3.27, 0.27, 3.62], [0.83, 1.31, 6.86], [6.78, 1.4, 2.71], [2.06, 7.2, 6.55], [8.33, 3.28, 2.21], [0.78, 2.23, 2.83], [5.54, 5.96, 5.01], [1.44, 4.85, 1.42], [3.39, 5.05, 6.92], [2.95, 0.97, 8.04], [4.95, 4.81, 7.13], [2.64, 8.45, 5.92], [0.12, 6.89, 3.85], [7.41, 3.07, 6.59], [3.97, 8.28, 1.21], [4.01, 4.64, 1.47], [6.8, 3.82, 5.42], [2.25, 2.61, 2.88], [5.45, 0.73, 2.78], [0.13, 0.33, 6.04], [2.93, 6.09, 5.83], [5.78, 6.65, 2.49], [2.17, 2.79, 4.95], [5.5, 5.86, 8.16], [6.78, 6.91, 5.35], [2.88, 4.75, 3.85], [2.0, 6.95, 2.58], [0.5, 7.36, 6.28], [2.69, 4.58, 0.77], [3.9, 5.24, 2.96], [7.18, 1.76, 0.22], [6.65, 8.04, 4.39], [1.06, 5.97, 2.02], [4.53, 2.72, 4.34], [0.35, 2.71, 6.41], [3.03, 3.36, 3.99], [4.21, 6.86, 5.19], [6.09, 3.16, 4.21], [5.06, 3.54, 7.95], [3.08, 5.74, 8.27], [5.84, 4.86, 5.94], [1.07, 3.71, 7.24], [2.01, 8.45, 4.51], [5.01, 0.79, 1.36], [2.34, 1.18, 6.74], [1.04, 3.12, 0.08], [4.47, 6.92, 1.61], [4.9, 3.49, 1.03], [2.53, 3.32, 0.01], [4.09, 7.5, 3.79], [0.67, 2.95, 5.0], [4.37, 5.87, 0.6], [1.6, 6.99, 3.99], [6.4, 0.8, 5.12], [4.45, 2.24, 5.87], [0.41, 3.96, 1.06], [7.14, 0.56, 6.4], [0.48, 0.54, 4.59], [6.31, 4.22, 3.14], [4.32, 2.13, 1.27], [5.27, 2.45, 7.13], [4.16, 8.21, 5.96], [2.6, 3.69, 7.04], [3.02, 1.86, 1.92], [6.85, 7.53, 6.81], [2.93, 2.43, 6.15], [7.15, 6.44, 1.86], [8.26, 5.88, 2.77], [5.71, 7.36, 7.73], [0.1, 1.92, 4.17], [7.86, 4.42, 3.21], [8.05, 8.21, 3.74], [5.58, 7.85, 3.36], [2.37, 7.03, 8.04], [8.19, 6.94, 7.42], [8.26, 4.18, 4.65], [8.28, 6.53, 5.18], [6.19, 3.73, 1.69], [4.9, 0.88, 5.3], [7.05, 2.52, 1.66], [3.52, 6.63, 2.69], [3.4, 8.15, 8.35], [0.43, 5.25, 5.35], [1.65, 8.32, 1.87], [4.5, 8.06, 7.36], [7.0, 1.9, 4.1], [1.99, 5.64, 4.73], [0.62, 0.94, 2.01], [6.69, 1.95, 7.29], [7.61, 7.77, 1.39], [5.44, 5.45, 3.45], [7.86, 0.32, 2.43], [2.94, 0.4, 2.13], [4.45, 1.24, 3.89], [3.12, 2.06, 0.41]], "Si": [[6.39, 0.13, 0.42], [0.72, 7.37, 0.45], [8.27, 4.95, 7.1], [0.42, 1.44, 0.18], [6.99, 5.06, 0.59]]}}, "density": {"method": "It's an input.", "g_per_cm3": 3.45}, "pressure": {"method": "The static pressure at that density, in r²SCAN+rVV10 by our DFT code.", "known_error": "It was within 1.5 GPa of VASP's in 19 films. It depends on the quench, and isn't a prediction of a deposited film's stress.", "caution": "Some of these results are doubtful; see the notes after them.", "gpa": 21.6, "notes_on_the_results": {"caution": ["At this density the quenched network is strongly compressed, so the values below aren't those of a film that is free of stress."]}}, "thermal_conductivity": {"method": "Calculated by the harmonic theory of Allen and Feldman, in r²SCAN+rVV10 without spin, by our plane-wave PAW DFT code. That relaxed the cell's atoms again at its volume, to 0.003 eV/Å, and found its force constants by perturbation theory, at 500 eV and the k-point (¼, ¼, ¼). They were interpolated to 4×4×4 wavevectors. The long-ranged forces of the Born charges are left out in this cell, where the filled and empty levels at that k-point, which may be a defect's, lie within 0.5 eV, and the levels there are smeared by 0.05 eV. A mode's diffusivity sums its couplings to the others by the heat flux, and we gave that sum's delta function a Gaussian's standard deviation of 3.1 meV, which is four spacings of the lower half of the modes. The modes have Bose–Einstein statistics, and the structure is frozen at every temperature. Anharmonicity, the long free paths of sound waves, any electrons' heat and a film's interfaces are left out.", "known_error": "It failed its check, and can read far too low. For 17 films of silicon nitride, silicon and carbon at room temperature, it gave a median 0.7 of the measured value, and 0.4 to 1.0 for eight in ten. It told them apart no better than one constant does. Hydrogenated silicon came out at a third of the measured value, and a bulk diamond-like carbon at under a tenth. Three carbon films read 0.8 to 1.5 at room temperature, and 0.4 to 0.9 at 100 K.", "cautions": ["Some of these results are doubtful; see the notes after them."], "at_300_k_w_per_m_k": 2.08, "along_x_y_and_z_at_300_k_w_per_m_k": [2.15, 2.13, 1.96], "by_temperature_w_per_m_k": {"100 K": 0.405, "150 K": 0.814, "200 K": 1.26, "250 K": 1.7, "300 K": 2.08, "400 K": 2.67, "500 K": 3.07, "600 K": 3.35}, "notes_on_the_results": {"cautions": ["In this cell, halving or doubling the Gaussian changes the value at 300 K by 13%.", "In this cell, halving or doubling the Gaussian changes the value at 100 K by 41%."]}}, "run_times": ["r²SCAN+rVV10 relaxation, perturbation theory and Allen–Feldman sums in our DFT code (100 atoms): 169 s on 16 vCPUs (AMD EPYC)."]}